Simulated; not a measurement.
{"formula": "NbS2Cl2", "space_group": "C2/m", "property": "the band gap as a Kohn–Sham gap plus an explicit derivative discontinuity", "method": {"name": "the GLLB-SC potential, starting from the crystal as relaxed in r²SCAN+rVV10", "program": "GPAW 26.7.0", "run_in": "GLLB-SC", "in_general": "Kuisma and colleagues' potential (2010) models exact exchange, and jumps when an electron is added. It runs self-consistently on the ground state's structure, in any antiferromagnetic order, without spin–orbit coupling. Against measured gaps (Tran and Blaha's list, 2017), at measured cells, ours err by 0.35 eV without bias for 29 common s–p semiconductors. They average 0.8 eV too high for 19 wide-gap insulators, and 0.9 too low for four copper(I) compounds. GPAW gives the levels and the discontinuity, and our own scripts find the band edges. Any check in JDFTx uses pseudopotentials from an atomic solver of our own, since it can't read GPAW's files."}, "structure": {"cell": {"a": 6.258, "b": 11.107, "c": 6.666, "beta": 110.84}, "sites": [["Nb", "4g", 0, 0.129, 0], ["S", "4i", 0.1513, 0, 0.326], ["S", "4i", 0.3448, 0, 0.1413], ["Cl", "8j", 0.2235, 0.2075, 0.769]], "relaxed_in": "r²SCAN+rVV10", "starting_structure": "a measured one from the Crystallography Open Database"}, "values": {"band_gap_in_GLLB-SC_in_eV": 2.44, "excess_of_the_least_direct_gap_over_the_band_gap_in_GLLB-SC_in_eV": 0}, "notes_on_the_results": {"notes": ["Band gap in GLLB-SC, by GPAW, on the structure that r²SCAN+rVV10 gave: 2.44 eV, direct, at the zone-boundary point k = (0, 1, 0.5). Here k is in the reciprocal axes of the conventional cell.", "The Kohn–Sham levels lie 1.81 eV apart, and the derivative discontinuity raises the empty ones by 0.64 eV.", "Band gap in r²SCAN+rVV10 itself, by our DFT code in the ground state: 1.64 eV, direct, at the zone-boundary point k = (0, 1, 0.5)."]}, "run_times": {"this_calculation": ["GPAW, GLLB-SC ground state and band-edge search (10 atoms, 45 k-points): 3.0 min on 16 vCPUs (Intel Xeon)."]}}